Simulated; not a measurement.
{"formula": "SrTiGeO5", "space_group": "P2_1/c", "property": "relaxed structure and formation energy", "method": {"name": "r²SCAN", "program": "dft", "known_error": "On oxides and halides in our tests, it missed measured formation enthalpies by 0.07 eV per atom and volumes by 1% on average. Its competing phases and elements may have used one too. Put on one zero, their energies agreed within 0.13 meV per atom in nine of ten, but about one magnetic run in fifty ended in another state."}, "notes": ["A learned potential took the relaxation's first steps, and DFT finished it. No distortion of lower symmetry was looked for, except any that an order of spins or orbitals brings, so the crystal may be unstable against one.", "The hull is built from a list of measured and predicted phases of these elements, in the same method. Most of those were relaxed by a learned potential and then loosely by DFT, which in a few left the potential's cell as it was.", "In our tests the cohesive energies of 22 transition metals missed by 0.4 eV per atom on average, and a compound carries its elements' errors in proportion.", "A label such as O1 counts that element's sites, in the structure's order.", "Our list of phases has no other structure of this formula, so none was compared.", "In a wide-gap oxide of Ti, V, Nb, Ta, Mo or W, the gap in r²SCAN is typically 0 to 15% below the measured edge of absorption, by our tests."], "structure": {"cell": {"a": 6.801, "b": 9.08, "c": 7.228, "beta": 113.48}, "sites": [["Sr", "4e", 0.2529, 0.0792, 0.2453], ["Ti", "4e", 0.2491, 0.7476, 0.988], ["Ge", "4e", 0.2489, 0.0635, 0.7482], ["O", "4e", 0.0546, 0.1842, 0.5843], ["O", "4e", 0.1499, 0.5457, 0.393], ["O", "4e", 0.2516, 0.6911, 0.7504], ["O", "4e", 0.3461, 0.5439, 0.1008], ["O", "4e", 0.4438, 0.1819, 0.9162]], "relaxed_in": "r²SCAN", "before_relaxation": {"source": "a calculated one from the Materials Project", "space_group": "P2_1/c", "cell": {"a": 6.896, "b": 9.167, "c": 7.349, "beta": 113.96}, "sites": [["Sr", "4e", 0.25, 0.0784, 0.2425], ["Ti", "4e", 0.2533, 0.7459, 0.9857], ["Ge", "4e", 0.2475, 0.0636, 0.7464], ["O", "4e", 0.05, 0.1839, 0.5843], ["O", "4e", 0.1536, 0.546, 0.3941], ["O", "4e", 0.2551, 0.6917, 0.752], ["O", "4e", 0.3475, 0.5422, 0.1008], ["O", "4e", 0.4406, 0.1853, 0.9117]]}}, "values": {"formation_energy_eV_per_atom": -2.858, "energy_above_hull_meV_per_atom": 0, "cohesive_energy_eV_per_atom": 5.93, "band_gap_eV": 3.37, "gap_is_direct": false, "least_direct_gap_eV": 3.49, "density_g_per_cm3": 4.67, "volume_Å3_per_atom": 12.79, "magnetic_order": "none", "dimensions_of_bonding": 3, "is_polar": false, "nearest_neighbours_Å": {"Ge–O": 1.76, "Ti–O": 1.8, "Sr–O": 2.45}, "neighbours": {"Sr": "9 O (7 at 2.45 to 2.64 and 2 at 3.27 to 3.37 Å) and 1 Ge at 3.24 Å [2 more O at 3.63 to 3.70 Å]", "Ti": "6 O at 1.80 to 2.02 Å [TiO₆ octahedron, uneven bonds, angles 86 to 94°]", "Ge": "4 O at 1.76 Å [GeO₄ tetrahedron, angles 104 to 113°]", "O1 and O5": "1 Ge at 1.76 Å, 1 Ti at 2.00 to 2.02 Å (Ge–O–Ti 141 to 145°) and 2 Sr (1 at 2.56 to 2.58 and 1 at 3.27 to 3.37 Å)", "O2 and O4": "1 Ge at 1.76 Å, 1 Ti at 2.02 Å (Ge–O–Ti 125 to 128°) and 2 Sr at 2.52 to 2.64 Å", "O3": "2 Ti at 1.80 and 1.97 Å (147° apart) and 1 Sr at 2.45 Å"}, "shortest_distances_of_other_pairs_Å": {"Ti–Ge": 3.35, "Sr–Ti": 3.45, "Ti–Ti": 3.61, "Ge–Ge": 4.0}, "lowest_mixture_of_other_formulas": [{"formula": "SrTiO3", "space_group": "I4/mcm", "share_of_atoms": 0.625, "formation_energy_eV_per_atom": -3.454, "structure_is_from": "the Materials Project"}, {"formula": "GeO2", "space_group": "P4_2/mnm", "share_of_atoms": 0.375, "formation_energy_eV_per_atom": -1.818, "structure_is_from": "the Materials Project"}], "energy_above_that_mixture_meV_per_atom": -18}, "measured": ["Measured: volume 12.75 Å³/atom (diffraction)."], "notes_on_the_results": {"notes": ["Through its 9 O, Sr shares edges with 4 Sr, 4 Ti and 3 Ge, and corners with 2 Ti and 2 Ge. Through its 6 O, Ti shares edges with 4 Sr, and corners with 2 Sr, 2 Ti (Ti–O–Ti 147°) and 4 Ge. Through its 4 O, Ge shares edges with 3 Sr, and corners with 2 Sr and 4 Ti.", "The formation energy is relative to fcc Sr (ferromagnetic in r²SCAN, unlike the real metal; the moments lower that metal by about 8 meV per Sr atom), ω-Ti (lower in r²SCAN than its usual form), diamond Ge and O₂ molecules.", "The relaxed crystal is itself among the listed phases, one from the Materials Project, and the Materials Project or the COD lists a sample in its space group.", "No moments survive from a start with parallel spins.", "The band gap is indirect, from a point near k = (0.36, 0.03, −0.25) to Γ. The least direct gap lies at a point near k = (0.17, 0.04, −0.06). Here k is in the reciprocal axes of the conventional cell."]}, "run_times": {"relaxation_and_ground_state": ["The learned potential PET-MAD, first guess at the structure, which DFT may not use (32 atoms): 15 s on 4 vCPUs (AMD EPYC).", "r²SCAN single point (32 atoms, 24 k-points, spin-polarised): 13 s on 16 vCPUs (AMD EPYC).", "r²SCAN relaxation, 2 runs (32 atoms): 18 s (24 k-points, 8 steps) and 22 s (100 k-points, 2 steps) on 16 vCPUs (AMD EPYC).", "r²SCAN single point with band energies, 3 runs (32 atoms, 24 k-points): from 10 s (bands at 17 k-points) to 19 s (bands at 71 k-points) on 16 vCPUs (AMD EPYC), summing to 41 s.", "Together these used 26 vCPU-minutes."]}}